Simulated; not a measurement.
{"what": "Decomposition of Al(CH3)2Br in the gas", "formula": "AlC2H6Br", "about": "The first step by which one uncharged molecule falls into two, in the gas, which competes with atomic layer deposition. Routes of several steps, chains of radicals, reactions between molecules and those on surfaces weren't searched, and any of them can be far faster. The molecule is a precursor, a co-reactant or a possible by-product of a cycle that deposits a conductor, and may never have been made. Formulas show which atoms are joined, and no multiple bonds.", "method": {"program": "The DFT code, in Gaussian basis sets, with all electrons and scalar relativity (X2C), but for the values that are marked as in plane waves.", "search": "The learned potential OrbMol-v2 searched each species' shapes, conformers and spins. It also ranked the breaking of every bond outside a ring, and the usual eliminations, in which an atom or group moves through a ring of up to six to another that then leaves. It sought the saddles of up to six with low products. DFT followed the loss of each ligand from a metal, and what the potential found likeliest of the rest. Retro-ene steps, those that break two bonds of a ring, and most within one alkyl group weren't searched.", "structures": "The lowest few forms of each low spin, and the saddles, were relaxed in PBE0-D3(BJ), which also gave the harmonic vibrations. That used x2c-TZVPPall on C and H, and the energies' basis on other atoms.", "energies": "Single points on those structures, each with a search for lower electronic states, in x2c-TZVPPall (quadruple zeta from K on) with added diffuse functions, and with no counterpoise correction. Open shells are unrestricted, and so is a singlet where that lowers it. Each species has the spin that is lowest in ωB97M-V, which is the main method, and a saddle has the molecule's. ωB97M(2) is a double hybrid, which can fail badly for a partly filled d shell.", "CCSD(T)": "On restricted Hartree–Fock orbitals, in x2c-TZVPPall, plus MP2's change on going to x2c-QZVPPall with added diffuse functions. Hf to Hg instead have cc-pwCVTZ-PP and cc-pwCVQZ-PP, with core potentials. The valence is correlated, with any shells just under it. It isn't extrapolated to a complete basis.", "plane_waves": "Four functionals that are used on metals' surfaces are shown for comparison, and enter no rate. They are PAW single points on the same structures and spins, with 10 Å or more between periodic images, and cutoffs centred on 510 or 570 eV. RPBE has no dispersion, and optB88-vdW is close kin to rev-vdW-DF2, so their agreement shows little.", "thermal_terms": "An ideal gas of rigid rotors with unscaled harmonic vibrations, in one conformer. The entropy of modes under about 100 cm⁻¹ is damped by Grimme's formula. All the methods share these terms, and the spin–orbit shift.", "charges_and_bond_orders": "Intrinsic charges come from the DFT code's own form of intrinsic atomic orbitals, and bond orders are Wiberg–Mayer indices in similar orbitals.", "rates": "A channel with a saddle has transition-state theory's rate, with no tunnelling. One without is a rough ceiling, as no path was calculated: the equilibrium constant, times the rate at which its products would rejoin at every collision of hard spheres 5 Å across. That ceiling and kT/h cap every channel. A barrier to rejoining, a change of spin or the need to line up can make the real rate lower by powers of ten. Each is then slowed to 100 Pa of N2 by Lindemann and Hinshelwood's formula, with strong collisions and harmonic states. They're forward rates alone, and an error of 10 kJ/mol changes one 8-fold at 300 °C. The shared entropies' error can be tenfold too, and isn't in the spread."}, "check_against_measurements": "On 36 measured main-group bond enthalpies (nearly all to H, halogens or alkyls, and none of them to Ga or In), ωB97M-V is off by a mean of 10 kJ/mol (3.1%), and passes the marks that were set beforehand. A check on 9 measured activation energies (of β-hydride elimination from alkyls of B, Al and Ga, and of the decay of SiH4, Si2H6 and GeH4) missed its marks, as only 5 gave a saddle in PBE0. With ωB97M-V added for such saddles, 9 of the same cases give one, and ωB97M-V is off by a mean of 10 kJ/mol (6.3%), and most on Si2H6, whose saddle lies under its products. Its changes between like molecules are 83% off, and too few are clear for a verdict. Those had too few cases like this molecule's fastest channel to check it. Against 5 measured rates of silanes' and aluminium alkyls' eliminations at high pressure, the rates were off by a mean factor of 18.1 in ωB97M-V, 19.8 in PBE0-D3(BJ) and 86.0 in r²SCAN-D4. As free-energy barriers, in ωB97M-V, 8 differences between them of over 0.2 eV (0.68 on average) were 29% off, and 100% had the right sign. So ωB97M-V missed our pass mark (tenfold, with differences under 50% off and 85% right in sign). No transition metal's rate was checked, nor the slowing at low pressure.", "searched": {"starts_of_the_molecule": 20, "channels_ranked_by_the_learned_potential": 7, "saddles_sought": 3, "saddles_that_it_found": 3}, "channels": [{"reaction": "Al(CH3)2Br → Al(CH3)Br + CH3", "how": "a ligand leaves the metal", "products_less_the_molecule": {"enthalpy_at_298_K_kJ_per_mol": {"ωB97M-V": 353.1, "PBE0-D3(BJ)": 330.2, "r²SCAN-D4": 317.3, "ωB97M(2)": 349.4, "CCSD(T)": 343.1}, "agreement": "They agree on its sign, and span 36 kJ/mol, or 10% of ωB97M-V's.", "the_same_in_plane_waves": {"rev-vdW-DF2": 324.7, "r²SCAN+rVV10": 317.9, "optB88-vdW": 321.8, "RPBE": 302.8}, "PBE0-D3(BJ)_entropy_at_298_K_and_1_bar_J_per_mol_K": 149}, "ceiling_on_the_forward_rate_at_300_°C": {"log10_per_s_in_100_Pa_of_N2": {"ωB97M-V": -14.2, "PBE0-D3(BJ)": -12.2, "r²SCAN-D4": -11.0, "ωB97M(2)": -13.9, "CCSD(T)": -13.3}, "in_ωB97M-V": {"at_high_pressure": {"log10_per_s": -14.2, "Arrhenius_energy_kJ_per_mol": 353, "log10_of_the_prefactor_per_s": 17.9}, "log10_of_the_share_of_10_Pa_of_this_reactant_that_this_step_alone_would_split_at_equilibrium": -10.1}}}, {"reaction": "Al(CH3)2Br → Al(CH2)Br + CH4", "how": "H moves from C to C through a ring of 4 atoms, and the bond between that C and Al breaks", "products_less_the_molecule": {"enthalpy_at_298_K_kJ_per_mol": {"ωB97M-V": 293.6, "PBE0-D3(BJ)": 292.2, "r²SCAN-D4": 285.2, "ωB97M(2)": 289.9, "CCSD(T)": 277.2}, "agreement": "They agree on its sign, and span 16 kJ/mol, or 6% of ωB97M-V's.", "the_same_in_plane_waves": {"rev-vdW-DF2": 263.7, "r²SCAN+rVV10": 287.2, "optB88-vdW": 264.9, "RPBE": 249.9}, "PBE0-D3(BJ)_entropy_at_298_K_and_1_bar_J_per_mol_K": 123}, "saddle": {"notes": "It's the lowest of 16 tries with the learned potential, refined in PBE0-D3(BJ). It was followed downhill to both sides in PBE0-D3(BJ).", "over_the_molecule": {"enthalpy_at_298_K_kJ_per_mol": {"ωB97M-V": 341.5, "PBE0-D3(BJ)": 324.2, "r²SCAN-D4": 316.1, "ωB97M(2)": 343.6, "CCSD(T)": 335.9}, "agreement": "They agree on its sign, and span 28 kJ/mol, or 8% of ωB97M-V's.", "the_same_in_plane_waves": {"rev-vdW-DF2": 301.4, "r²SCAN+rVV10": 315.6, "optB88-vdW": 307.2, "RPBE": 305.8}, "PBE0-D3(BJ)_entropy_at_298_K_and_1_bar_J_per_mol_K": -10}, "in_PBE0-D3(BJ)": {"imaginary_wavenumber_cm⁻¹": 1256, "breaking": [{"bond": "C–H", "length_Å": 1.674, "PBE0_order": 0.27}, {"bond": "Al–C", "length_Å": 2.177, "PBE0_order": 0.35}], "forming": [{"bond": "C–H", "length_Å": 1.334, "PBE0_order": 0.49}], "atoms_Å": "Al 0.000 0.000 0.000; Br -0.604 -0.196 2.165; C 1.599 1.466 -0.178; H 2.469 0.820 -0.305; H 1.808 2.387 -0.728; H 1.500 1.763 0.869; C -0.560 0.319 -1.715; H 0.207 0.109 -2.466; H 0.534 1.344 -0.972; H -1.559 0.221 -2.134"}}, "forward_rate_at_300_°C": {"log10_per_s_in_100_Pa_of_N2": {"ωB97M-V": -18.5, "PBE0-D3(BJ)": -16.9, "r²SCAN-D4": -16.1, "ωB97M(2)": -18.6, "CCSD(T)": -17.9}, "in_ωB97M-V": {"at_high_pressure": {"log10_per_s": -18.5, "Arrhenius_energy_kJ_per_mol": 348, "log10_of_the_prefactor_per_s": 13.3}, "log10_of_the_share_of_10_Pa_of_this_reactant_that_this_step_alone_would_split_at_equilibrium": -8.0}}}, {"reaction": "Al(CH3)2Br → Al(CH3)2 + Br", "how": "a ligand leaves the metal", "products_less_the_molecule": {"enthalpy_at_298_K_kJ_per_mol": {"ωB97M-V": 444.1, "PBE0-D3(BJ)": 433.1, "r²SCAN-D4": 437.4, "ωB97M(2)": 446.9, "CCSD(T)": 444.3}, "agreement": "They agree on its sign, and span 14 kJ/mol, or 3% of ωB97M-V's.", "the_same_in_plane_waves": {"rev-vdW-DF2": 425.9, "r²SCAN+rVV10": 439.1, "optB88-vdW": 424.6, "RPBE": 403.5}, "spin–orbit_shift_within_those_kJ_per_mol (only degenerate radicals' and atoms' first-order lowering)": -15.4, "PBE0-D3(BJ)_entropy_at_298_K_and_1_bar_J_per_mol_K": 123}, "ceiling_on_the_forward_rate_at_300_°C": {"log10_per_s_in_100_Pa_of_N2": {"ωB97M-V": -24.2, "PBE0-D3(BJ)": -23.2, "r²SCAN-D4": -23.6, "ωB97M(2)": -24.4, "CCSD(T)": -24.2}, "in_ωB97M-V": {"at_high_pressure": {"log10_per_s": -24.2, "Arrhenius_energy_kJ_per_mol": 443, "log10_of_the_prefactor_per_s": 16.2}, "log10_of_the_share_of_10_Pa_of_this_reactant_that_this_step_alone_would_split_at_equilibrium": -15.0}}}], "these_channels_together": {"conditions": "10 Pa of the vapour in 100 Pa of N2. In ωB97M-V at 300 °C the fastest is Al(CH3)2Br → Al(CH3)Br + CH3, which has only a ceiling. It's for single molecules, with no oligomer counted.", "fastest_of_them_at_300_°C": "the same in every method", "log10_of_the_ceiling_on_the_forward_rate_per_s": {"100 °C": {"ωB97M-V": -31.5, "PBE0-D3(BJ)": -28.3, "r²SCAN-D4": -26.5, "ωB97M(2)": -31.0, "CCSD(T)": -30.1}, "200 °C": {"ωB97M-V": -21.1, "PBE0-D3(BJ)": -18.5, "r²SCAN-D4": -17.1, "ωB97M(2)": -20.6, "CCSD(T)": -19.9}, "300 °C": {"ωB97M-V": -14.2, "PBE0-D3(BJ)": -12.2, "r²SCAN-D4": -11.0, "ωB97M(2)": -13.9, "CCSD(T)": -13.3}, "400 °C": {"ωB97M-V": -9.5, "PBE0-D3(BJ)": -7.7, "r²SCAN-D4": -6.7, "ωB97M(2)": -9.2, "CCSD(T)": -8.7}}, "spread_across_methods_in_powers_of_ten": {"100 °C": 5.0, "200 °C": 4.0, "300 °C": 3.3, "400 °C": 2.8}, "°C_at_which_the_ceiling_on_the_forward_rate_reaches_0.01_per_s": {"ωB97M-V": 655, "PBE0-D3(BJ)": 595, "r²SCAN-D4": 565, "ωB97M(2)": 645, "CCSD(T)": 630}, "°C_at_which_Al(CH3)2Br → Al(CH3)Br + CH3_alone_would_split_1%_of_10_Pa_of_its_reactant_at_equilibrium": {"ωB97M-V": "over 800", "PBE0-D3(BJ)": "over 800", "r²SCAN-D4": 760, "ωB97M(2)": "over 800", "CCSD(T)": "over 800"}}, "species": [{"species": "Al(CH3)2Br", "spin_in_ωB97M-V": "singlet", "in_PBE0-D3(BJ)": {"ligands": [{"ligand": "Br", "count": 1, "distances_Å": {"Al–Br": [2.272]}, "summed_bond_order": 1.0, "intrinsic_charge_e": -0.34}, {"ligand": "CH3", "count": 2, "distances_Å": {"Al–C": [1.942]}, "summed_bond_order": 0.83, "intrinsic_charge_e": -0.37}], "centre's_charge_e": {"intrinsic": 1.07, "Bader": 2.29}, "dipole_moment_D": 2.15, "highest_filled_level_eV": -7.76, "orbital_gap_eV": 6.97, "zero_point_energy_kJ_per_mol": 189.0, "entropy_at_298_K_J_per_mol_K": 363, "atoms_Å": "Al 0.000 0.000 0.000; Br 0.034 -1.916 1.221; C 1.065 1.475 0.679; H 0.727 1.765 1.677; H 2.113 1.179 0.780; H 1.020 2.356 0.035; C -1.090 -0.023 -1.606; H -2.125 -0.284 -1.366; H -0.731 -0.787 -2.302; H -1.092 0.936 -2.127"}}, {"species": "Al(CH3)Br", "spin_in_ωB97M-V": "doublet", "in_PBE0-D3(BJ)": {"ligands": [{"ligand": "Br", "count": 1, "distances_Å": {"Al–Br": [2.282]}, "summed_bond_order": 1.06, "intrinsic_charge_e": -0.32}, {"ligand": "CH3", "count": 1, "distances_Å": {"Al–C": [1.963]}, "summed_bond_order": 0.88, "intrinsic_charge_e": -0.34}], "centre's_charge_e": {"intrinsic": 0.66, "Bader": 1.5}, "atoms_Å": "Al 0.000 0.000 0.000; Br 0.931 -0.292 2.063; C -1.705 -0.919 -0.319; H -1.561 -1.992 -0.167; H -2.436 -0.571 0.416; H -2.099 -0.751 -1.321"}}, {"species": "CH3", "spin_in_ωB97M-V": "doublet", "in_PBE0-D3(BJ)": {"bond_lengths_Å": {"C–H": [1.08]}, "atoms_Å": "C 0.000 0.000 0.000; H 0.208 0.568 0.894; H -0.318 -1.029 0.076; H 0.110 0.460 -0.970"}}, {"species": "Al(CH3)2", "spin_in_ωB97M-V": "doublet", "in_PBE0-D3(BJ)": {"ligands": [{"ligand": "CH3", "count": 2, "distances_Å": {"Al–C": [1.969]}, "summed_bond_order": 0.87, "intrinsic_charge_e": -0.38}], "centre's_charge_e": {"intrinsic": 0.76, "Bader": 1.49}, "atoms_Å": "Al 0.000 0.000 0.000; C 1.022 0.867 -1.443; H 1.653 1.657 -1.020; H 1.660 0.190 -2.011; H 0.329 1.350 -2.141; C -1.183 1.140 1.086; H -1.712 0.611 1.879; H -0.596 1.945 1.544; H -1.927 1.615 0.437"}}, {"species": "Br", "spin_in_ωB97M-V": "doublet"}, {"species": "Al(CH2)Br", "spin_in_ωB97M-V": "singlet", "in_PBE0-D3(BJ)": {"ligands": [{"ligand": "Br", "count": 1, "distances_Å": {"Al–Br": [2.231]}, "summed_bond_order": 1.1, "intrinsic_charge_e": -0.25}, {"ligand": "CH2", "count": 1, "distances_Å": {"Al–C": [1.809]}, "summed_bond_order": 1.72, "intrinsic_charge_e": -0.55}], "centre's_charge_e": {"intrinsic": 0.8, "Bader": 1.9}, "atoms_Å": "Al 0.000 0.000 0.000; Br -0.392 2.104 0.627; C -0.371 -1.591 -0.777; H 0.219 -1.840 -1.660; H -0.484 -2.438 -0.101"}}, {"species": "CH4", "spin_in_ωB97M-V": "singlet", "in_PBE0-D3(BJ)": {"bond_lengths_Å": {"C–H": [1.09]}, "atoms_Å": "C 0.000 0.000 0.000; H 0.445 -0.873 -0.475; H -1.022 0.125 -0.354; H -0.004 -0.137 1.080; H 0.582 0.885 -0.251"}}], "relaxed_again_in_plane_waves": {"method": "From the same search, relaxed in rev-vdW-DF2 with the spin held, and with vibrations by finite differences. Its entropy is harmonic, at 1 bar, with softer modes raised to 50 cm⁻¹.", "species": [{"species": "Al(CH3)2Br", "in_rev-vdW-DF2": {"spin": "singlet", "entropy_at_298_K_J_per_mol_K": 369, "wavenumbers_cm⁻¹_(imaginary_as_negative)": "-21 19 137 148 168 348 557 571 627 679 700 729 1188 1189 1398 1398 1403 1406 2937 2939 3006 3006 3022 3023"}}]}, "run_times": ["search over shapes, conformers and spins, with the learned potential OrbMol-v2, 6 runs (4 to 10 atoms): 14 to 27 s each on 4 vCPUs (AMD EPYC, Intel Xeon).", "rev-vdW-DF2 relaxations and vibrations in plane waves, in the DFT code (10 atoms): 634 s on 8 vCPUs (AMD EPYC).", "single points in four functionals in plane waves, in the DFT code, 9 runs (1 to 10 atoms): 61 to 310 s each on 8 vCPUs (AMD EPYC).", "PBE0-D3(BJ) relaxations and vibrations, in the DFT code, 7 runs (1 to 10 atoms): 6 to 211 s each on 4 vCPUs (AMD EPYC).", "single points in four functionals, with PBE0's charges and bond orders, in the DFT code, 8 runs (1 to 10 atoms): 5 to 86 s each on 4 vCPUs (AMD EPYC).", "survey of the ways to fall apart, with the learned potential OrbMol-v2 (10 atoms): 27 s on 4 vCPUs (Intel Xeon).", "CCSD(T) in a triple-zeta basis, and MP2 in a quadruple-zeta one, in the DFT code, 5 runs (5 to 10 atoms): 17 to 50 s each on 8 vCPUs (AMD EPYC).", "CCSD(T) in a triple-zeta basis, and MP2 in a quadruple-zeta one, in the DFT code, 3 runs (1 to 5 atoms): 4 to 5 s each on 4 vCPUs (AMD EPYC).", "search for a saddle point, with the learned potential OrbMol-v2, 3 runs (10 atoms): 102 to 181 s each on 4 vCPUs (AMD EPYC, Intel Xeon).", "PBE0-D3(BJ) saddle search and vibrations, in the DFT code (10 atoms): 190 s on 4 vCPUs (AMD EPYC)."]}